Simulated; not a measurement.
{"material": "amorphous SiO₂/largely crystalline HfO₂ with an oxide layer of 75% Dy and 25% Nb", "family": "dipole layers between amorphous silica and largely crystalline hafnia", "design": {"dopant": "Dy", "codopant": "Nb", "share": 25}, "added_cations_1e14_per_cm2": {"Dy": 5.44, "Nb": 1.81}, "method": "Learned potentials made this structure. NEP89 quenched the two films, and PET-MAD relaxed them, and then, with every mass set to 25 u, melted the middle of the stack at 5000 K, held it at 3200 K for 4.5 ps, cooled it to 1400 K in 9 ps and then to 100 K, and relaxed it. r²SCAN in our DFT code at 500 eV (PAW, Γ point, dipole correction) then relaxed it for up to 12 steps, towards 0.12 eV/Å. Atoms tagged 0 stayed where the potentials put them, and those tagged 2 moved as one body. The undoped stacks' and crystalline oxides' values were calculated beforehand in our DFT code, with the same PAW files. A threshold shift is the vacuum step of a blank, which is the same stack with a layer of HfO₂, less this stack's. The learned potential is poor for open 4f shells, so it melted Y in place of Dy, and only the DFT relaxation tells the two apart. There Dy is trivalent, with its 4f electrons held in the core, so their levels are left out of the gap.", "check_against_measurements": "This method missed its check: for six elements, differences between mean shifts were 0.32 V off, where 0.25 was allowed and predicting no change gives 0.44. That supports a large change's direction, and not its size. The other quantities are unchecked. Measured with Dy alone, in other stacks: about −0.25 V from a 1 nm cap, of which an unknown share reached the interface (Van Elshocht et al., Journal of Vacuum Science and Technology B 27, 209, 2009). No measured shift was compared for Nb.", "limits": "There is no silicon channel, gate metal or fixed charge, and the layer was put at the interface by hand. The potentials have no explicit long-range electrostatics. PET-MAD's energies favour large dipoles more than r²SCAN's do, so it probably exaggerates differences between layers. The slab's free faces can set its gap. The melt's height is fixed by an assumed volume for each oxide, which the added thickness mostly repeats.", "note": "This is one small glass. Its step scatters from glass to glass by 0.6 to 1.2 V, depending on the layer, so only the mean of many is a prediction. A state's shares are as our DFT code divides it among the atoms, and another division would give other shares.", "caution": "Some of these results are doubtful; see the notes after them.", "zero_of_the_shifts": "The blank only adds HfO₂ to HfO₂, which should shift nothing, yet its vacuum step lies 0.26 ± 0.05 V from that of the stack with no layer, for an unknown cause. So the zero of these shifts is unsure by about that much, and those from the blank were mostly more negative than the measured ones.", "threshold_shift_of_all_cells_V": {"mean": -0.32, "standard_error": 0.066, "cells": 128, "mean_from_the_stack_with_no_layer": -0.056}, "r2SCAN": {"vacuum_step_hafnia_less_silica_eV": -1.664, "slab_gap_eV": 3.129, "highest_filled_state_shares": {"O": 0.94, "Si": 0.02, "Hf": 0.0, "Dy": 0.03, "Nb": 0.0}, "lowest_empty_state_shares": {"O": 0.32, "Si": 0.01, "Hf": 0.02, "Dy": 0.01, "Nb": 0.64}, "threshold_shift_V": 0.648, "largest_force_left_eV_per_angstrom": 0.079, "dopants": {"Dy": {"effective_coordination_number": 5.39, "oxygen_bond_angstrom": 2.25, "share_of_its_oxygens_on_Si": 0.48, "share_of_its_oxygens_on_Hf": 0.39}, "Nb": {"effective_coordination_number": 4.42, "oxygen_bond_angstrom": 1.881, "share_of_its_oxygens_on_Si": 0.25, "share_of_its_oxygens_on_Hf": 0.5}}, "Si_O_Si_bridges": 43, "oxygens_on_one_Si": 10, "O_O_bonds": 0}, "structure_from_the_learned_potentials": {"cell_angstrom": [10.5, 10.5, 30.0], "elements": "O Si O O O Si Si Si Si O O Si O O O O Si O O O O O O Si O Si O O O O O Si O O O O Si O O Si O O Si O Si Si O O O Si Si Si Si O Si Si O Si O O O Si Si O O O O O O O O O O Hf O O O Hf Hf Hf O O O Hf O O O O Hf Hf Hf Hf O Hf Hf O O O O O Hf Hf O O O Hf Hf Hf O O O O O O O Hf O O O O O O O Hf O O Hf Hf Hf O O Hf O O O O Hf O O O O O O Hf O O O Dy O Nb Dy O Dy O O O O Nb Dy O O O Dy O O Dy", "tags": "1001110111111100000110001101011101111010101110000101000111010000011100012222111221212111111121221122212122212222111211122112121221112211221122121111111111111111111111", "positions_angstrom": [[4.202, 0.531, 12.049], [4.524, 10.298, 6.156], [1.972, 4.996, 6.702], [3.052, 0.183, 9.791], [0.252, 2.962, 13.284], [0.621, 2.747, 11.737], [3.104, 3.962, 7.272], [1.839, 7.662, 14.694], [5.132, 9.691, 11.846], [0.908, 8.225, 10.617], [2.12, 6.064, 14.884], [0.904, 8.947, 12.041], [0.14, 3.992, 10.756], [9.417, 6.398, 10.437], [4.598, 0.019, 7.794], [3.506, 0.895, 5.493], [0.924, 6.164, 7.167], [7.426, 4.479, 6.549], [9.435, 8.549, 8.866], [3.578, 7.179, 18.919], [6.578, 10.284, 12.253], [1.912, 10.171, 7.098], [0.801, 6.593, 8.737], [9.848, 1.529, 6.5], [1.458, 7.918, 13.146], [7.782, 5.155, 12.946], [3.828, 8.836, 5.932], [8.538, 0.945, 12.972], [4.62, 3.964, 6.605], [3.258, 8.368, 15.208], [4.82, 6.139, 10.365], [10.346, 7.469, 9.672], [3.237, 8.404, 8.451], [2.178, 2.272, 11.403], [6.237, 5.774, 12.717], [3.68, 5.541, 12.868], [2.793, 0.765, 11.285], [7.57, 10.186, 7.749], [6.732, 1.138, 14.831], [2.565, 8.672, 6.976], [9.859, 9.451, 12.259], [9.697, 3.078, 6.907], [7.239, 0.15, 13.672], [4.821, 8.467, 12.809], [4.916, 5.381, 11.836], [2.15, 1.126, 6.376], [9.974, 0.565, 7.814], [9.91, 5.659, 6.783], [6.497, 2.114, 7.136], [4.735, 4.663, 9.602], [7.138, 0.727, 6.566], [9.263, 0.341, 11.595], [8.919, 4.444, 7.255], [8.658, 4.427, 8.874], [4.135, 9.626, 9.079], [9.25, 4.775, 10.375], [5.182, 9.268, 10.243], [3.444, 5.216, 14.44], [6.092, 4.233, 8.751], [10.305, 1.458, 11.16], [2.488, 2.455, 7.272], [8.942, 10.105, 8.632], [6.124, 3.7, 7.208], [1.508, 7.546, 6.493], [8.492, 1.073, 5.721], [8.163, 4.407, 11.537], [8.546, 0.056, 10.164], [8.781, 6.328, 13.338], [3.309, 4.565, 8.738], [6.03, 0.002, 5.62], [0.724, 1.404, 5.643], [4.831, 3.905, 11.078], [3.577, 2.745, 22.689], [5.327, 3.862, 22.97], [0.08, 5.272, 22.488], [5.32, 5.233, 24.439], [5.342, 6.644, 20.677], [7.095, 0.365, 20.369], [7.091, 5.502, 20.362], [7.08, 1.279, 24.08], [7.077, 0.022, 22.498], [8.798, 1.488, 20.426], [1.826, 10.482, 24.452], [5.284, 2.927, 19.105], [7.074, 7.996, 22.681], [5.304, 9.386, 20.861], [0.043, 9.428, 19.054], [1.813, 1.404, 20.55], [1.696, 8.019, 19.267], [3.609, 0.334, 20.339], [10.493, 5.478, 20.372], [1.786, 2.923, 19.133], [3.565, 5.273, 22.489], [8.827, 2.95, 18.759], [8.83, 3.86, 22.973], [8.824, 5.235, 24.44], [2.027, 9.361, 20.746], [5.353, 4.119, 20.806], [8.832, 10.483, 24.45], [5.327, 10.483, 24.453], [5.324, 9.113, 22.98], [3.571, 5.572, 20.402], [3.574, 0.021, 22.496], [4.203, 9.757, 18.622], [0.079, 2.746, 22.691], [3.57, 6.524, 24.074], [1.827, 3.863, 22.977], [0.003, 0.407, 20.398], [0.079, 0.023, 22.492], [0.073, 7.997, 22.684], [5.331, 2.426, 24.5], [1.819, 7.676, 24.504], [0.064, 4.118, 18.881], [7.053, 6.96, 18.818], [5.327, 1.45, 20.56], [3.578, 1.276, 24.08], [3.556, 4.227, 18.934], [8.796, 6.66, 20.625], [0.029, 6.933, 18.828], [1.83, 2.425, 24.507], [5.325, 7.673, 24.502], [3.423, 0.714, 15.883], [7.271, 6.613, 15.726], [7.072, 6.526, 24.069], [8.753, 4.124, 20.707], [7.07, 5.272, 22.484], [5.418, 8.115, 19.274], [8.825, 9.114, 22.976], [0.079, 1.274, 24.08], [9.255, 0.724, 15.905], [1.797, 4.097, 20.836], [8.776, 8.136, 19.135], [7.081, 2.747, 22.686], [8.82, 7.676, 24.501], [8.849, 8.797, 17.113], [1.779, 6.575, 20.67], [1.823, 9.114, 22.977], [3.572, 7.996, 22.69], [2.076, 9.073, 17.487], [5.097, 3.136, 16.93], [1.824, 5.234, 24.451], [8.828, 2.426, 24.507], [8.766, 9.426, 20.824], [0.073, 6.528, 24.074], [5.481, 8.943, 16.536], [3.266, 3.596, 14.663], [7.467, 9.223, 14.473], [7.328, 10.473, 16.718], [0.574, 8.259, 15.495], [3.452, 2.602, 16.233], [9.121, 2.516, 14.679], [7.053, 9.496, 18.892], [8.956, 7.675, 14.976], [1.896, 3.021, 17.003], [0.084, 1.559, 18.599], [3.541, 1.729, 18.696], [7.017, 1.61, 18.564], [3.712, 9.559, 16.719], [0.139, 10.065, 16.942], [8.602, 3.361, 16.782], [7.622, 4.078, 14.173], [6.96, 4.233, 18.721], [6.809, 4.632, 16.261], [1.791, 10.267, 12.086], [4.744, 5.637, 15.299], [5.589, 7.593, 14.619]]}, "structure_after_r2SCAN": {"cell_angstrom": [10.5, 10.5, 30.0], "elements": "O Si O O O Si Si Si Si O O Si O O O O Si O O O O O O Si O Si O O O O O Si O O O O Si O O Si O O Si O Si Si O O O Si Si Si Si O Si Si O Si O O O Si Si O O O O O O O O O O Hf O O O Hf Hf Hf O O O Hf O O O O Hf Hf Hf Hf O Hf Hf O O O O O Hf Hf O O O Hf Hf Hf O O O O O O O Hf O O O O O O O Hf O O Hf Hf Hf O O Hf O O O O Hf O O O O O O Hf O O O Dy O Nb Dy O Dy O O O O Nb Dy O O O Dy O O Dy", "tags": "1001110111111100000110001101011101111010101110000101000111010000011100012222111221212111111121221122212122212222111211122112121221112211221122121111111111111111111111", "positions_angstrom": [[4.25, 0.611, 11.972], [4.524, 10.298, 6.156], [1.972, 4.996, 6.702], [3.033, 0.16, 9.784], [0.306, 3.035, 13.206], [0.665, 2.786, 11.666], [3.104, 3.962, 7.272], [1.837, 7.668, 14.588], [5.176, 9.775, 11.76], [0.906, 8.322, 10.556], [2.115, 6.077, 14.826], [0.941, 8.996, 11.998], [0.166, 4.017, 10.691], [9.443, 6.418, 10.433], [4.598, 0.019, 7.794], [3.506, 0.895, 5.493], [0.924, 6.164, 7.167], [7.426, 4.479, 6.549], [9.435, 8.549, 8.866], [3.57, 7.331, 18.654], [6.62, 10.388, 12.12], [1.912, 10.171, 7.098], [0.801, 6.593, 8.737], [9.848, 1.529, 6.5], [1.473, 7.89, 13.034], [7.785, 5.245, 12.844], [3.828, 8.836, 5.932], [8.559, 1.041, 12.904], [4.62, 3.964, 6.605], [3.257, 8.394, 15.044], [4.831, 6.206, 10.269], [10.359, 7.49, 9.66], [3.237, 8.404, 8.451], [2.216, 2.307, 11.351], [6.267, 5.918, 12.612], [3.713, 5.735, 12.808], [2.816, 0.798, 11.256], [7.57, 10.186, 7.749], [6.65, 1.245, 14.686], [2.565, 8.672, 6.976], [9.905, 9.515, 12.29], [9.697, 3.078, 6.907], [7.221, 0.276, 13.55], [4.845, 8.563, 12.718], [4.929, 5.514, 11.762], [2.15, 1.126, 6.376], [9.974, 0.565, 7.814], [9.91, 5.659, 6.783], [6.497, 2.114, 7.136], [4.738, 4.691, 9.579], [7.138, 0.727, 6.566], [9.305, 0.389, 11.57], [8.919, 4.444, 7.255], [8.658, 4.427, 8.874], [4.135, 9.626, 9.079], [9.272, 4.799, 10.344], [5.233, 9.303, 10.187], [3.475, 5.299, 14.356], [6.092, 4.233, 8.751], [10.367, 1.475, 11.114], [2.488, 2.455, 7.272], [8.942, 10.105, 8.632], [6.124, 3.7, 7.208], [1.508, 7.546, 6.493], [8.492, 1.073, 5.721], [8.17, 4.424, 11.484], [8.58, 0.066, 10.16], [8.838, 6.382, 13.194], [3.309, 4.565, 8.738], [6.03, 0.002, 5.62], [0.724, 1.404, 5.643], [4.833, 4.003, 11.088], [3.58, 2.913, 22.424], [5.33, 4.029, 22.705], [0.084, 5.439, 22.223], [5.324, 5.4, 24.174], [5.347, 6.807, 20.398], [7.094, 0.514, 20.121], [7.09, 5.662, 20.102], [7.083, 1.446, 23.815], [7.081, 0.19, 22.233], [8.803, 1.634, 20.202], [1.829, 10.65, 24.187], [5.298, 3.077, 18.861], [7.078, 8.163, 22.416], [5.313, 9.538, 20.596], [0.043, 9.574, 18.804], [1.827, 1.564, 20.278], [1.694, 8.17, 19.03], [3.618, 0.495, 20.082], [10.509, 5.631, 20.107], [1.79, 3.078, 18.865], [3.569, 5.44, 22.224], [8.854, 3.086, 18.543], [8.834, 4.028, 22.708], [8.827, 5.403, 24.175], [2.018, 9.527, 20.493], [5.353, 4.287, 20.55], [8.836, 10.65, 24.185], [5.331, 10.651, 24.188], [5.328, 9.281, 22.715], [3.576, 5.734, 20.133], [3.578, 0.189, 22.231], [4.196, 9.919, 18.392], [0.083, 2.913, 22.426], [3.574, 6.691, 23.809], [1.831, 4.03, 22.712], [0.014, 0.558, 20.141], [0.082, 0.191, 22.227], [0.077, 8.165, 22.419], [5.334, 2.593, 24.234], [1.823, 7.844, 24.238], [0.081, 4.272, 18.623], [7.066, 7.099, 18.556], [5.325, 1.609, 20.312], [3.582, 1.444, 23.815], [3.562, 4.378, 18.676], [8.803, 6.81, 20.375], [0.04, 7.08, 18.577], [1.833, 2.593, 24.242], [5.329, 7.841, 24.237], [3.471, 0.781, 15.63], [7.325, 6.733, 15.529], [7.076, 6.694, 23.804], [8.763, 4.281, 20.448], [7.073, 5.439, 22.219], [5.423, 8.266, 18.987], [8.829, 9.281, 22.711], [0.083, 1.442, 23.815], [9.212, 0.874, 15.745], [1.803, 4.261, 20.57], [8.78, 8.275, 18.895], [7.085, 2.914, 22.421], [8.824, 7.843, 24.236], [8.853, 8.932, 16.883], [1.785, 6.738, 20.429], [1.827, 9.281, 22.712], [3.576, 8.164, 22.425], [2.079, 9.238, 17.265], [5.134, 3.245, 16.715], [1.827, 5.401, 24.185], [8.832, 2.594, 24.242], [8.774, 9.58, 20.571], [0.077, 6.695, 23.808], [5.479, 8.946, 16.435], [3.348, 3.674, 14.49], [7.436, 9.349, 14.35], [7.312, 10.589, 16.531], [0.581, 8.307, 15.364], [3.493, 2.652, 16.052], [9.141, 2.671, 14.547], [7.066, 9.634, 18.656], [8.966, 7.818, 14.744], [1.906, 3.118, 16.746], [0.073, 1.708, 18.358], [3.555, 1.88, 18.41], [7.034, 1.744, 18.331], [3.722, 9.636, 16.495], [0.127, 10.174, 16.694], [8.64, 3.527, 16.59], [7.59, 4.177, 14.062], [6.958, 4.376, 18.484], [6.824, 4.762, 16.112], [1.845, 10.303, 12.11], [4.756, 5.736, 15.232], [5.608, 7.656, 14.492]]}, "notes_on_the_results": {"known_limit": "Where our DFT code holds a lanthanide's 4f shell in the core, it uses pslibrary's PAW files with an added f projector. That projector was set by agreement with VASP, so a repeat in VASP isn't wholly independent. "}, "run_times": ["melt and quench of 2 cells with the learned potential PET-MAD, 64 runs (166 atoms): 2,020 to 5,031 s each on 4 vCPUs (AMD EPYC, Intel Xeon).", "r²SCAN relaxation in our DFT code, 128 runs (166 atoms): 117 to 952 s each on 16 vCPUs (AMD EPYC, Intel Xeon).", "HSE06 single point in our DFT code, 4 runs (166 atoms): 514 to 1,185 s each on 16 vCPUs (AMD EPYC, Intel Xeon)."]}